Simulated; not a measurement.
{"formula": "Zr5SnSb2", "space_group": "I4/mcm", "property": "relaxed structure and formation energy", "method": {"name": "r²SCAN", "program": "dft", "known_error": "On compounds other than oxides and halides in our tests, it missed measured formation enthalpies by 0.06 eV per atom and volumes by 1.6% on average. Its competing phases and elements may have used any of our builds. Put on one zero, their energies agreed within 0.13 meV per atom in nine of ten, but about one magnetic run in fifty ended in another state."}, "notes": ["A learned potential took the relaxation's first steps, and DFT finished it. No distortion of lower symmetry was looked for, except any that an order of spins or orbitals brings, so the crystal may be unstable against one.", "The values with spin–orbit coupling rest on a further run, with no atom moved. All the others leave it out.", "The hull is built from a list of measured and predicted phases of these elements, in the same method. Most of those were relaxed by a learned potential and then loosely by DFT, which in a few left the potential's cell as it was.", "In our tests the cohesive energies of 22 transition metals missed by 0.4 eV per atom on average, and a compound carries its elements' errors in proportion.", "The states at the Fermi level are averaged over about 0.1 eV.", "A label such as Zr1 counts that element's sites, in the structure's order.", "The formation energy is relative to ω-Zr (lower in r²SCAN than its usual form), grey Sn and rhombohedral Sb.", "Our list of phases has no other structure of this formula, so none was compared.", "r²SCAN puts grey tin, the reference for Sn, about 0.1 eV per atom too far below white tin, the metal (against the real difference in Mehl et al., arXiv:2010.07168). So a metal's formation energy can be about 0.1 eV too high for each Sn atom, as our fit to measured intermetallics also finds, with a wide scatter. That changes its energy above the hull only where elemental Sn is a competing phase."], "structure": {"cell": {"a": 11.213, "c": 5.675}, "sites": [["Zr", "4b", 0, 0.5, 0.25], ["Zr", "16k", 0.0771, 0.2216, 0], ["Sn", "4a", 0, 0, 0.25], ["Sb", "8h", 0.1634, 0.6634, 0]], "relaxed_in": "r²SCAN", "before_relaxation": {"source": "a guess, made by putting other elements into another crystal's structure, and relaxing or resizing it with learned potentials", "space_group": "I4/mcm", "cell": {"a": 11.217, "c": 5.686}, "sites": [["Zr", "4b", 0, 0.5, 0.25], ["Zr", "16k", 0.0774, 0.2218, 0], ["Sn", "4a", 0, 0, 0.25], ["Sb", "8h", 0.1636, 0.6636, 0]]}}, "values": {"formation_energy_eV_per_atom": -0.735, "energy_above_hull_meV_per_atom": 17, "cohesive_energy_eV_per_atom": 5.33, "band_gap_eV": 0.0, "states_at_fermi_level_per_eV_per_atom": 0.78, "unenhanced_sommerfeld_coefficient_mJ_per_K2_per_mol_of_atoms": 1.84, "density_g_per_cm3": 7.62, "volume_Å3_per_atom": 22.3, "magnetic_order": "none", "formation_energy_with_spin_orbit_eV_per_atom": -0.735, "band_gap_with_spin_orbit_eV": 0.0, "states_at_fermi_level_with_spin_orbit_per_eV_per_atom": 0.78, "dimensions_of_bonding": 3, "is_polar": false, "nearest_neighbours_Å": {"Sn–Sn": 2.84, "Zr–Zr": 2.84, "Zr–Sb": 2.95}, "neighbours": {"Zr1": "10 Zr (2 at 2.84 and 8 at 3.54 Å) and 4 Sb at 2.95 Å", "Zr2": "4 Sb (1 at 2.98, 1 at 2.99 and 2 at 3.26 Å), 2 Sn at 2.99 Å and 9 Zr at 3.19 to 3.72 Å", "Sn": "2 Sn at 2.84 Å and 8 Zr at 2.99 Å", "Sb": "10 Zr at 2.95 to 3.26 Å"}, "shortest_distances_of_other_pairs_Å": {"Sb–Sb": 3.95}, "lowest_mixture_of_other_formulas": [{"formula": "Zr10Sn4Sb3", "space_group": "C2/m", "share_of_atoms": 0.531, "formation_energy_eV_per_atom": -0.758, "structure_is_from": "our own calculations"}, {"formula": "Zr2Sb", "space_group": "I4/mmm", "share_of_atoms": 0.469, "formation_energy_eV_per_atom": -0.745, "structure_is_from": "the Materials Project"}], "energy_above_that_mixture_meV_per_atom": 17}, "notes_on_the_results": {"notes": ["The relaxed crystal is itself among the listed phases, one built by analogy with a form of Ti₅SnSb₂.", "No lower state came from starting with parallel or opposed spins. The first, coarse run had moments, which died in the relaxation."]}, "run_times": {"relaxation_and_ground_state": ["The learned potential PET-MAD, first guess at the structure, which DFT may not use (16 atoms): 12 s on 4 vCPUs (AMD EPYC).", "r²SCAN single point, 6 runs (16 atoms): from 12 s (96 k-points, light settings) to 31 s (96 k-points, spin-polarised, light settings) on 4 vCPUs, summing to 2.4 min.", "r²SCAN single point, 6 runs: from 7 s to 18 s (both of those: 16 atoms, 96 k-points, spin-polarised, light settings) on 16 vCPUs (AMD EPYC), summing to 82 s.", "r²SCAN relaxation, 2 runs (16 atoms, 160 k-points, spin-polarised, 5 steps): 29 to 40 s each on 16 vCPUs (AMD EPYC).", "r²SCAN single point with band energies (16 atoms, 160 k-points, bands at 82 k-points): 17 s on 16 vCPUs (AMD EPYC).", "r²SCAN single point with density of states (16 atoms, 81 k-points, 648-point k-mesh for the density of states): 23 s on 16 vCPUs (Intel Xeon).", "r²SCAN+SOC single point with density of states (16 atoms, 81 k-points, 648-point k-mesh for the density of states): 38 s on 16 vCPUs (AMD EPYC).", "Together these used 71 vCPU-minutes."]}}